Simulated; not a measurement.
{"formula": "FeRh3Al2", "space_group": "P4/mmm", "property": "relaxed structure and formation energy", "method": {"name": "r²SCAN", "program": "dft", "known_error": "On magnetic metals in our tests, it missed measured formation enthalpies by 0.08 eV per atom and volumes by 2% on average. Its competing phases and elements may have used any of our builds. Put on one zero, their energies agreed within 0.13 meV per atom in nine of ten, but about one magnetic run in fifty ended in another state."}, "notes": ["A learned potential took the relaxation's first steps, and DFT finished it. No distortion of lower symmetry was looked for, except any that an order of spins or orbitals brings, so the crystal may be unstable against one.", "The hull is built from a list of measured and predicted phases of these elements, in the same method. Most of those were relaxed by a learned potential and then loosely by DFT, which in a few left the potential's cell as it was.", "In our tests the cohesive energies of 22 transition metals missed by 0.4 eV per atom on average, and a compound carries its elements' errors in proportion.", "The states at the Fermi level are averaged over about 0.1 eV.", "A label such as Rh1 counts that element's sites, in the structure's order.", "The formation energy is relative to ferromagnetic bcc Fe, fcc Rh and fcc Al.", "Our list of phases has no other structure of this formula, so none was compared.", "r²SCAN puts the magnetic metals Cr, Fe and Co too low in energy beside many of their compounds, so one that has been made can seem unstable, most of all where that element is among its competing phases. In our tests, the formation energies of CoSb, Co₂P, Zr₂Co, HfCo₂, FeGe, FeSi and Cr₃Si lay about 0.1 to 0.2 eV per atom above measured ones, but those of Pt's alloys with Cr or Fe (CrPt₃, FePt, FePt₃ and Fe₃Pt) lay about as far below.", "r²SCAN can give a metal moments that are too large, or that the real one lacks, and can choose the wrong order."], "structure": {"cell": {"a": 2.976, "c": 8.989}, "sites": [["Fe", "1a", 0, 0, 0], ["Rh", "1d", 0.5, 0.5, 0.5], ["Rh", "2h", 0.5, 0.5, 0.1695], ["Al", "2g", 0, 0, 0.3329]], "relaxed_in": "r²SCAN", "before_relaxation": {"source": "a calculated one from the Alexandria database", "space_group": "P4/mmm", "cell": {"a": 2.983, "c": 9.127}, "sites": [["Fe", "1a", 0, 0, 0], ["Rh", "1d", 0.5, 0.5, 0.5], ["Rh", "2h", 0.5, 0.5, 0.1716], ["Al", "2g", 0, 0, 0.3325]]}}, "values": {"formation_energy_eV_per_atom": -0.859, "energy_above_hull_meV_per_atom": 15, "cohesive_energy_eV_per_atom": 5.55, "band_gap_eV": 0.0, "states_at_fermi_level_per_eV_per_atom": 0.32, "unenhanced_sommerfeld_coefficient_mJ_per_K2_per_mol_of_atoms": 0.76, "density_g_per_cm3": 8.73, "volume_Å3_per_atom": 13.27, "magnetic_order": "ferromagnetic", "kind_of_order_is_decided_in_this_method": true, "net_moment_μB_per_formula_unit": 4.37, "dimensions_of_bonding": 3, "is_polar": false, "nearest_neighbours_Å": {"Rh–Al": 2.57, "Fe–Rh": 2.6}, "neighbours": {"Fe": "8 Rh at 2.60 Å, 4 Fe at 2.98 Å and 2 Al at 2.99 Å", "Rh1": "8 Al at 2.59 Å and 6 Rh (2 at 2.97 and 4 at 2.98 Å)", "Rh2": "4 Al at 2.57 Å, 4 Fe at 2.60 Å and 6 Rh (1 at 2.97, 4 at 2.98 and 1 at 3.05 Å)", "Al": "8 Rh (4 at 2.57 and 4 at 2.59 Å), 5 Al (4 at 2.98 and 1 at 3.00 Å) and 1 Fe at 2.99 Å"}, "lowest_mixture_of_other_formulas": [{"formula": "FeRh4Al3", "space_group": "Im-3m", "share_of_atoms": 0.667, "formation_energy_eV_per_atom": -0.949, "structure_is_from": "our own calculations"}, {"formula": "Rh2FeAl", "space_group": "Fm-3m", "share_of_atoms": 0.333, "formation_energy_eV_per_atom": -0.721, "structure_is_from": "the Materials Project"}], "energy_above_that_mixture_meV_per_atom": 15}, "notes_on_the_results": {"notes": ["The relaxed crystal is itself among the listed phases, one from Alexandria."]}, "run_times": {"relaxation_and_ground_state": ["The learned potential PET-OMat, first guess at the structure, which DFT may not use (6 atoms): 18 s on 4 vCPUs (AMD EPYC).", "r²SCAN single point, 14 runs: from 6 s (6 atoms, 128 k-points, spin-polarised) to 20 s (12 atoms, 200 k-points, spin-polarised, light settings) on 4 vCPUs (AMD EPYC), summing to 2.6 min.", "r²SCAN single point, 4 runs (spin-polarised): from 13 s (24 atoms, 121 k-points, light settings) to 21 s (24 atoms, 144 k-points, light settings) on 16 vCPUs (AMD EPYC), summing to 62 s.", "r²SCAN relaxation, 3 runs (spin-polarised): from 10 s (6 atoms, 486 k-points, 6 steps) to 15 s (12 atoms, 280 k-points, 6 steps) on 16 vCPUs (AMD EPYC), summing to 39 s.", "r²SCAN relaxation (12 atoms, 324 k-points, spin-polarised, 4 steps): 2.5 min on 16 vCPUs (AMD EPYC).", "r²SCAN single point, 2 runs (12 atoms, 576 k-points, spin-polarised): 66 to 83 s each on 16 vCPUs (AMD EPYC).", "r²SCAN single point with band energies (6 atoms, 1,152 k-points, bands at 247 k-points, spin-polarised): 11 s on 16 vCPUs (AMD EPYC).", "Together these used 2.0 vCPU-hours."]}}